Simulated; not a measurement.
{"formula": "La2Co3Ga", "space_group": "Fmmm", "property": "electric field gradients and quadrupole couplings", "method": {"name": "r²SCAN", "program": "dft", "known_error": "In our tests on 74 crystals, none a known magnet or with a U, 83 quadrupole couplings lay typically 10% from the measured ones, but small ones can be far off, and in four salts with nearly degenerate d orbitals Fe's Mössbauer splittings were mostly 1.6 to 3 times too large."}, "notes": ["The gradients are for atoms at rest. Vzz is the tensor's principal value of largest size. A coupling is the size of eQVzz/h, for the isotope's tabulated quadrupole moment Q (Stone, IAEA, INDC(NDS)-0833, 2021). A site's number counts its element's sites in the structure's order.", "The gradients are those of the magnetic state, whose order, uneven filling of the orbitals or slight distortion can give a site a gradient or an asymmetry that the structure's symmetry forbids. Where it makes a site's atoms differ, the largest is given. An NQR line leaves out the hyperfine field of that order, which would split it.", "The remaining notes are on the crystal's structure and ground state.", "r²SCAN puts the magnetic metals Cr, Fe and Co too low in energy beside many of their compounds, so one that has been made can seem unstable, most of all where that element is among its competing phases.", "r²SCAN can give a metal moments that are too large, or that the real one lacks, and can choose the wrong order."], "structure": {"cell": {"a": 8.126, "b": 8.626, "c": 14.167}, "sites": [["La", "8f", 0.25, 0.25, 0.25], ["La", "8h", 0, 0.2465, 0], ["Co", "8i", 0, 0, 0.1596], ["Co", "16n", 0.2375, 0, 0.0794], ["Ga", "8i", 0, 0, 0.3345]], "relaxed_in": "r²SCAN", "starting_structure": "a calculated one from the Alexandria database"}, "values": {"sites": {"La1": {"Vzz_1e21_V_per_m2": -4.83, "asymmetry": 0.54, "isotope": "139La", "quadrupole_coupling_size_MHz": 24.1, "highest_NQR_line_MHz": 5.0}, "La2": {"Vzz_1e21_V_per_m2": -5.02, "asymmetry": 0.25, "isotope": "139La", "quadrupole_coupling_size_MHz": 25.0, "highest_NQR_line_MHz": 5.33}, "Co1": {"Vzz_1e21_V_per_m2": -1.21, "asymmetry": 0.69, "isotope": "59Co", "quadrupole_coupling_size_MHz": 12.3, "highest_NQR_line_MHz": 2.5}, "Co2": {"Vzz_1e21_V_per_m2": 1.75, "asymmetry": 0.67, "isotope": "59Co", "quadrupole_coupling_size_MHz": 17.8, "highest_NQR_line_MHz": 3.63}, "Ga": {"Vzz_1e21_V_per_m2": 7.09, "asymmetry": 0.12, "Vzz_axis": "along b", "isotope": "69Ga", "quadrupole_coupling_size_MHz": 29.3, "highest_NQR_line_MHz": 14.7}}}, "ground_state": {"method": "r²SCAN", "program": "dft", "energy_above_hull_meV_per_atom": 144, "magnetic_order": "antiferromagnetic"}, "notes_on_the_results": {"notes": ["By Löwdin's projections, Ga's p orbital along the axis of Vzz holds 0.75 electrons, and the two across it 0.86 each on average. These counts move charge from anions to cations, so they compare only between sites with like neighbours, and to about 0.03 electron. In our tests an imbalance of under 0.2 electron followed the gradient poorly.", "At La1, La2, Co1 and Co2, a coarser mesh of k-points may change the gradient by up to a quarter, or by 0.04 × 10²¹ V/m² where it is small."]}, "run_times": {"this_property": ["r²SCAN single point with electric field gradients, 2 runs (24 atoms, spin-polarised): 2.1 min (180 k-points) and 3.4 min (448 k-points) on 16 vCPUs (AMD EPYC).", "r²SCAN single point (24 atoms, 180 k-points, spin-polarised): 1.8 min on 16 vCPUs (AMD EPYC).", "Together these used 1.9 vCPU-hours."]}}